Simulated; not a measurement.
{"formula": "BaLuCuSe3", "space_group": "Cmcm", "property": "band gap", "method": {"name": "HSE06, without phonons or spin–orbit coupling, but for the values that name the coupling", "program": "dft", "known_error": "In our tests on 80 compounds of Cu or Ag, HSE06 missed the measured gap by 0.35 eV on average, and was usually too narrow."}, "notes": ["Coordinates of k are in the reciprocal axes of the conventional cell."], "structure": {"cell": {"a": 4.102, "b": 13.871, "c": 10.422}, "sites": [["Ba", "4c", 0, 0.2531, 0.25], ["Lu", "4a", 0, 0, 0], ["Cu", "4c", 0, 0.5335, 0.25], ["Se", "4c", 0, 0.9331, 0.25], ["Se", "8f", 0, 0.3667, 0.5572]], "relaxed_in": "r²SCAN+rVV10", "starting_structure": "a calculated one, made by putting other elements into a structure from the Materials Project or the Crystallography Open Database and relaxing it with the learned potential PET-OMat"}, "values": {"band_gap_eV": 1.74, "gap_type": "indirect", "valence_top_at": "Γ", "conduction_bottom_at": "zone-boundary point k = (0, 1, 0)", "least_direct_gap_eV": 2.07, "least_direct_gap_at": "zone-boundary point k = (0, 1, 0)", "band_gap_with_spin_orbit_eV": 1.68}, "ground_state": {"method": "r²SCAN+rVV10", "program": "dft", "energy_above_hull_meV_per_atom": 0, "band_gap_eV": 1.15, "magnetic_order": "none"}, "notes_on_the_results": {"notes": ["The gap with spin–orbit coupling is HSE06's, less the 0.06 eV that the coupling takes from the gap in r²SCAN on this structure."]}, "run_times": {"this_property": ["HSE06 single point with band energies (12 atoms, 81 k-points, bands at 3 k-points): 55 s on 16 vCPUs (Intel Xeon).", "r²SCAN single point, 2 runs (12 atoms): 17 s (144 k-points) and 21 s (48 k-points) on 4 vCPUs.", "r²SCAN single point with band energies, 2 runs (12 atoms, 48 k-points): 27 s (bands at 8 k-points) and 57 s (bands at 52 k-points) on 4 vCPUs (Intel Xeon).", "r²SCAN+SOC single point with band energies (12 atoms, 48 k-points, with a search for the band edges over many further k-points): 38 s on 16 vCPUs (Intel Xeon).", "Together these used 33 vCPU-minutes.", "Of these, the runs added for a study of the band edges with spin–orbit coupling (methods run: r²SCAN, r²SCAN+SOC) used 18 vCPU-minutes.", "A calculation may also rest on runs that weren't added for it."]}}